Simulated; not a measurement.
{"formula": "LiTlSr2Br6", "space_group": "R3", "property": "refractive index and optical absorption", "method": {"name": "r²SCAN+rVV10 by independent particles, moved to HSE06's gap, without excitons, local fields, phonons or spin–orbit coupling", "program": "dft", "known_error": "In our tests on 54 crystals with direct gaps over 1.2 eV, it missed the refractive index measured below the gap by 3% on average, while Abbe numbers were about a quarter too high, and absorption near the edge was often only half the measured."}, "notes": ["If p, d or f levels of Tl form a band edge, spin–orbit coupling mixes them, which can brighten a weak or forbidden transition, though not one that parity forbids, and can shrink the spread between polarisations.", "The onsets share the error of HSE06's gap. In our tests on ten halides of Tl or Pb, HSE06 without spin–orbit coupling missed the measured gap by 0.3 eV on average, either way.", "In our tests on five halides of Tl or Pb, HSE06's gap with the coupling was 0.4 to 1.0 eV narrower than the measured one.", "Coordinates of k are in the reciprocal axes of the conventional cell.", "The remaining notes are on the crystal's structure and ground state.", "Without spin–orbit coupling, the gap in r²SCAN+rVV10 of a halide of Tl or Pb is typically about 10% too narrow.", "With spin–orbit coupling a gap in r²SCAN+rVV10 is usually too narrow, so it needn't be nearer the real one than the gap without."], "caution": "Some of these results are doubtful; see the notes after them.", "structure": {"cell": {"a": 7.596, "c": 20.472}, "sites": [["Li", "3a", 0, 0, 0], ["Tl", "3a", 0, 0, 0.4845], ["Sr", "3a", 0, 0, 0.1946], ["Sr", "3a", 0, 0, 0.6813], ["Br", "9b", 0.0256, 0.3449, 0.5964], ["Br", "9b", 0.0624, 0.6952, 0.7555]], "relaxed_in": "r²SCAN+rVV10", "starting_structure": "a calculated one from the Alexandria database"}, "values": {"refractive_index_at_long_wavelengths": 1.82, "electronic_permittivity": 3.31, "refractive_index_at_589_nm": 1.86, "refractive_index_at_589_nm_by_polarisation": {"across c": 1.87, "along c": 1.85}, "birefringence_at_long_wavelengths": 0.018, "birefringence_at_589_nm": 0.019, "abbe_number": 27, "onset_of_direct_absorption_at_1_per_μm_eV": 4.83, "onset_above_band_gap_eV": 0.04, "onset_of_direct_absorption_at_10_per_μm_eV": 5.24, "direct_absorption_at_589_nm_per_μm": 0, "efficiency_of_an_ideal_solar_cell_0.5_μm_thick_by_direct_absorption_percent": 0.0}, "ground_state": {"method": "r²SCAN+rVV10", "program": "dft", "energy_above_hull_meV_per_atom": 81, "magnetic_order": "none"}, "notes_on_the_results": {"notes": ["Every transition is moved up by 0.52 eV, which makes the least direct gap 4.82 eV, as in HSE06. The band gap in HSE06 is 4.80 eV, and without phonons nothing is absorbed between the two.", "The transition across r²SCAN+rVV10's least direct gap, at the zone-boundary point k = (0, 0, 1.5), is weak: its Kane energy 2|p|²/m is 0.91 eV, as a mean over polarisations (0.00 across c and 2.7 along c). The first transition at that point whose mean Kane energy is 1 eV or more lies 0.87 eV higher.", "Some polarisation reaches 1 per μm at 4.82 eV, and at 5.15 eV all of them do, a spread of 0.34 eV. By axis, it is first reached at 5.15 eV across c and 4.82 eV along c.", "Up to 12 eV, the mean ε₂, smoothed by 0.1 eV, has peaks of 4.9 at 6.6 eV, 4.8 at 7.8 eV and 3.8 at 9.6 eV.", "Spin–orbit coupling, which is left out, narrows the least direct gap by 0.24 eV, and may move the onsets by as much."]}, "run_times": {"this_property": ["HSE06 single point with band energies (10 atoms, 16 k-points, bands at 3 k-points): 26 s on 16 vCPUs (Intel Xeon).", "r²SCAN+rVV10 single point with independent-particle optics (10 atoms, 4×4×4 k-mesh, 108 bands, k·p interpolation between the k-points): 61 s on 4 vCPUs (Intel Xeon).", "r²SCAN+rVV10 single point with independent-particle optics (10 atoms, 4×4×4 k-mesh, 1 k-point for the optics, 38 empty bands): 58 s on 4 vCPUs (Intel Xeon).", "Together these used 15 vCPU-minutes."]}}